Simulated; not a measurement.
{"formula": "Pb5GeCl12", "space_group": "C2/m", "property": "orbital make-up of the electronic states", "method": {"name": "r²SCAN+rVV10, with Löwdin's projections of the states", "program": "our DFT code", "known_error": "In our tests on 61 crystals, our DFT code and VASP agreed within 0.05 eV on a centre and 1 point on a share nine times in ten, but another choice of orbitals often changes a share by 10 to 60% of itself, and typically moves a centre by 0.1 eV, or by 0.3 for an early metal's d and 0.7 for a metal's p."}, "notes": ["Our DFT code projects the states on free atoms' orbitals, made orthogonal by Löwdin's method, and our own script averages over energy, so counts and shares are approximate.", "A shell's centre is the mean energy of the middle 80% of its filled states, over all its element's atoms, and its marks are the means around their 10% and 90% points. Its count includes its share of the bonds, so a formally empty shell has one too.", "Energies are from the valence-band top, and states are counted down to −17 eV. A shell may have gaps between its marks, so its centre is a mean and needn't be a level. Weight in a distant band can pull a mark far out, and the centre too.", "The shares of the highest filled and the lowest empty state are means over any states that are degenerate with them. Those within 0.3 eV can differ, since a flatter band nearby can outweigh that state.", "The rest of the states lies in shells that aren't named, such as most elements' outer s, or in no orbital, as between the atoms.", "These states are calculated without spin–orbit coupling, which would split Pb 6p.", "The remaining notes are on the crystal's structure and ground state.", "Without spin–orbit coupling, the gap in r²SCAN+rVV10 of a halide of Tl or Pb is typically about 10% too narrow.", "With spin–orbit coupling a gap in r²SCAN+rVV10 is usually too narrow, so it needn't be nearer the real one than the gap without."], "values": {"filled_shells": {"Pb 6s": {"electrons_per_atom": 2.0, "centre_eV": -6.36, "lower_mark_eV": -7.9, "upper_mark_eV": -0.8}, "Pb 6p": {"electrons_per_atom": 1.2, "centre_eV": null, "lower_mark_eV": null, "upper_mark_eV": -2.3}, "Ge 4s": {"electrons_per_atom": 2.0, "centre_eV": -5.54, "lower_mark_eV": -8.5, "upper_mark_eV": -0.2}, "Ge 4p": {"electrons_per_atom": 1.4, "centre_eV": null, "lower_mark_eV": null, "upper_mark_eV": -2.4}, "Cl 3p": {"electrons_per_atom": 5.4, "centre_eV": -2.27, "lower_mark_eV": -4.0, "upper_mark_eV": -0.9}}, "shares_within_0.3_eV_of_the_valence_band_top_percent": {"Cl 3p": 72, "Ge 4s": 24, "Pb 6s": 2, "the rest": 1}, "shares_within_0.3_eV_of_the_conduction_band_bottom_percent": {"Pb 6p": 68, "Ge 4p": 15, "Cl 3p": 4, "the rest": 13}, "shares_of_the_highest_filled_state_percent": {"Cl 3p": 73, "Ge 4s": 23, "Pb 6s": 3, "the rest": 1}, "shares_of_the_lowest_empty_state_percent": {"Pb 6p": 65, "Ge 4p": 18, "Cl 3p": 1, "the rest": 15}}, "structure": {"cell": {"a": 7.433, "b": 12.872, "c": 11.353, "beta": 102.62}, "sites": [["Pb", "2a", 0, 0, 0], ["Pb", "4g", 0, 0.3326, 0], ["Pb", "4h", 0, 0.1667, 0.5], ["Ge", "2d", 0, 0.5, 0.5], ["Cl", "4i", 0.2304, 0, 0.6261], ["Cl", "4i", 0.3787, 0, 0.1314], ["Cl", "8j", 0.1981, 0.3441, 0.6265], ["Cl", "8j", 0.1213, 0.1659, 0.8617]], "relaxed_in": "r²SCAN+rVV10", "starting_structure": "a calculated one from the Alexandria database"}, "ground_state": {"method": "r²SCAN+rVV10", "program": "our DFT code", "energy_above_hull_meV_per_atom": 98, "magnetic_order": "none"}, "notes_on_the_results": {"notes": ["Part of Pb 6p lies far down, among the s bands, which pull its lower mark down to −14.6 eV, and can pull its centre too, which comes out at −4.79 eV, so neither is given as a value.", "Part of Ge 4p lies far down, among the s bands, which pull its lower mark down to −14.5 eV, and can pull its centre too, which comes out at −4.64 eV, so neither is given as a value."]}, "run_times": {"this_property": ["Our DFT code, r²SCAN+rVV10 single point with density of states (18 atoms, 48 k-points, 405-point k-mesh for the density of states): 93 s on 16 vCPUs (Intel Xeon)."]}}